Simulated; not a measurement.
{"formula": "Zr4MoAu3", "space_group": "P4/mmm", "property": "orbital make-up of the electronic states", "method": {"name": "r²SCAN, with Löwdin's projections of the states", "program": "our DFT code", "known_error": "In our tests on 61 crystals, our DFT code and VASP agreed within 0.05 eV on a centre and 1 point on a share nine times in ten, but another choice of orbitals often changes a share by 10 to 60% of itself, and typically moves a centre by 0.1 eV, or by 0.3 for an early metal's d and 0.7 for a metal's p."}, "notes": ["Our DFT code projects the states on free atoms' orbitals, made orthogonal by Löwdin's method, and our own script averages over energy, so counts and shares are approximate.", "A shell's centre is the mean energy of the middle 80% of its filled states, over all its element's atoms, and its marks are the means around their 10% and 90% points. Its count includes its share of the bonds, so a formally empty shell has one too.", "Energies are from the Fermi level, and states are counted down to −12 eV, or −17 for Zr 4d and Mo 4d. A shell may have gaps between its marks, so its centre is a mean and needn't be a level. Weight in a distant band can pull a mark far out, and the centre too.", "Densities of states are of both spins, and are converged to about 5%, except beside narrow peaks and in dips. Those at the Fermi level are averaged over about 0.1 eV, so beside a steep edge they take in its tail.", "The rest of the states lies in shells that aren't named, such as most elements' outer s, or in no orbital, as between the atoms. Most metals' empty p shells aren't projected on, so their neighbours' counts and shares take in part of that weight.", "These states are calculated without spin–orbit coupling, which would split Au 5d.", "The remaining notes are on the crystal's structure and ground state.", "r²SCAN can give a metal moments that are too large, or that the real one lacks, and can choose the wrong order."], "caution": "The crystal's structure or ground state is in some doubt; see the notes after the results.", "structure": {"cell": {"a": 3.366, "c": 13.855}, "sites": [["Zr", "2g", 0, 0, 0.1142], ["Zr", "2g", 0, 0, 0.3712], ["Mo", "1c", 0.5, 0.5, 0], ["Au", "1d", 0.5, 0.5, 0.5], ["Au", "2h", 0.5, 0.5, 0.2403]], "relaxed_in": "r²SCAN", "starting_structure": "a calculated one from the Alexandria database"}, "values": {"filled_shells": {"Zr 4d": {"electrons_per_atom": 3.1, "centre_eV": -2.11, "lower_mark_eV": -5.7, "upper_mark_eV": -0.3}, "Mo 4d": {"electrons_per_atom": 5.4, "centre_eV": -1.56, "lower_mark_eV": -3.1, "upper_mark_eV": -0.5}, "Au 5d": {"electrons_per_atom": 9.5, "centre_eV": -5.24, "lower_mark_eV": -6.0, "upper_mark_eV": -3.9}}, "states_at_the_fermi_level_per_eV_per_atom": 0.85, "mean_states_per_eV_per_atom_in_ranges_from_the_fermi_level": {"−1.5 to 0 eV": 0.9, "−0.3 to 0 eV": 0.86, "0 to 0.3 eV": 0.77, "0 to 1.5 eV": 0.77}, "shares_at_the_fermi_level_percent": {"Zr 4d": 61, "Mo 4d": 14, "Au 5d": 6, "the rest": 19}, "states_at_the_fermi_level_per_eV_per_atom_of_its_element": {"Zr 4d": 1.03, "Mo 4d": 0.96, "Au 5d": 0.15}}, "ground_state": {"method": "r²SCAN", "program": "our DFT code", "energy_above_hull_meV_per_atom": 53, "magnetic_order": "antiferromagnetic", "kind_of_order_is_decided_in_this_method": false}, "notes_on_the_results": {"notes": ["Within 1.5 eV of the Fermi level the density of states, per eV and atom and averaged over about 0.1 eV, is highest (1.09) at −1.15 eV. Within 1.5 eV of the Fermi level it is lowest (0.59) at +0.90 eV.", "The remaining notes are on the crystal's structure and ground state.", "The magnetic order is undecided, since the lowest states are too close to rank with confidence."]}, "run_times": {"this_property": ["Our DFT code, r²SCAN single point with density of states (16 atoms, 363 k-points, 1,200-point k-mesh for the density of states, spin-polarised): 82 s on 16 vCPUs (AMD EPYC)."]}}